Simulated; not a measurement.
{"formula": "CeThTiN4", "space_group": "Cmcm", "property": "electric field gradients and quadrupole couplings", "method": {"name": "r²SCAN", "program": "dft", "known_error": "In our tests on 74 crystals, 83 quadrupole couplings of various elements lay typically 10% from the measured ones, and within 25% four times in five, though small ones can be far off."}, "notes": ["The gradients are for atoms at rest. Vzz is the tensor's principal value of largest size. A coupling is the size of eQVzz/h, for the isotope's tabulated quadrupole moment Q (Stone, IAEA, INDC(NDS)-0833, 2021). A site's number counts its element's sites in the structure's order.", "Spin–orbit coupling is left out, which can move the gradients at and beside Ce and Th. In our tests it moved some heavy elements' by next to nothing, and Bi's in Bi₂Se₃ by over half.", "We haven't compared a gradient at Th with measurement, so the known error doesn't cover it."], "caution": "The crystal's structure or ground state is in some doubt; see the notes after the results.", "values": {"sites": {"Ce": {"Vzz_1e21_V_per_m2": null}, "Th": {"Vzz_1e21_V_per_m2": -39.8, "asymmetry": 0.03, "isotope": "229Th", "quadrupole_coupling_size_MHz": 2992, "highest_NQR_line_MHz": 897}, "Ti": {"Vzz_1e21_V_per_m2": 8.8, "asymmetry": 0.01, "isotope": "49Ti", "quadrupole_coupling_size_MHz": 52.5, "highest_NQR_line_MHz": 11.3}, "N1": {"Vzz_1e21_V_per_m2": -3.12, "asymmetry": 0.1, "Vzz_axis": "along b (towards a neighbouring Ti)", "isotope": "14N", "quadrupole_coupling_size_MHz": 1.54, "highest_NQR_line_MHz": 1.19}, "N2": {"Vzz_1e21_V_per_m2": -2.38, "asymmetry": 0.13, "Vzz_axis": "along b (along its bonds to Ce and Ti)", "isotope": "14N", "quadrupole_coupling_size_MHz": 1.18, "highest_NQR_line_MHz": 0.922}, "N3": {"Vzz_1e21_V_per_m2": -2.92, "asymmetry": 0.5, "Vzz_axis": "towards a neighbouring Ti", "isotope": "14N", "quadrupole_coupling_size_MHz": 1.44, "highest_NQR_line_MHz": 1.26}}}, "structure": {"cell": {"a": 5.533, "b": 12.312, "c": 5.557}, "sites": [["Ce", "4c", 0, 0.1055, 0.25], ["Th", "4c", 0, 0.3877, 0.25], ["Ti", "4c", 0, 0.7422, 0.25], ["N", "4c", 0, 0.5762, 0.25], ["N", "4c", 0, 0.9312, 0.25], ["N", "8d", 0.25, 0.25, 0]], "relaxed_in": "r²SCAN", "starting_structure": "a calculated one from the Alexandria database"}, "ground_state": {"method": "r²SCAN", "program": "dft", "energy_above_hull_meV_per_atom": 34, "magnetic_order": "none"}, "notes_on_the_results": {"notes": ["In 10²¹ V/m², Vzz comes out as −19.7 (asymmetry 0.07) at Ce. That isn't given as a value, since the f shell may be partly filled, and this calculation can't be relied on for which of its orbitals are filled.", "By Löwdin's projections, N1's p orbital along the axis of Vzz holds 1.41 electrons, and the two across it 1.36 each on average; N2's p orbital along the axis of Vzz holds 1.37 electrons, and the two across it 1.34 each on average; N3's p orbital along the axis of Vzz holds 1.45 electrons, and the two across it 1.35 each on average. These counts move charge from anions to cations, so they compare only between sites with like neighbours, and to about 0.03 electron. In our tests an imbalance of under 0.2 electron followed the gradient poorly.", "The remaining notes are on the crystal's structure and ground state.", "In r²SCAN, a gap as narrow as this crystal's is often half the real one, or less."]}, "run_times": {"this_property": ["r²SCAN single point with electric field gradients (14 atoms, 200 k-points): 60 s on 4 vCPUs (Intel Xeon).", "r²SCAN single point (14 atoms, 200 k-points): 64 s on 4 vCPUs (Intel Xeon).", "Together these used 8.3 vCPU-minutes."]}}